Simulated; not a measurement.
{"formula": "YZn", "space_group": "Pm-3m", "property": "shifts of the vibrations at Γ with pressure", "method": {"name": "harmonic modes at Γ, from force constants by perturbation theory in r²SCAN, in cells with 2% less and more volume, with the shape and atoms relaxed", "program": "The DFT code, with our own scripts for the modes and their slopes", "known_error": "In our only test on a metal, Sb, the slope was nearly twice the measured one, while in 14 insulators without moments, half of 62 measured slopes, all under 10 cm⁻¹ per GPa, were met within 0.4."}, "notes": ["A Grüneisen parameter is −d ln ν/d ln V, and a slope is that times the frequency over the bulk modulus, both at zero pressure and 0 K.", "In our tests, two codes' Grüneisen parameters differed by up to 0.15 for lines above 170 cm⁻¹, and mostly by up to 0.4 for those from 90 to 150, and none under 90 was compared. For a line near 90 cm⁻¹ that pressure softens fast, they were −5.9 and −4.4.", "In our tests on 20 non-magnetic metals in r²SCAN, 1.5 times the k-points along each axis changed the highest line's Grüneisen parameter by 3% or less in 18, and by 10 and 14% in the other two.", "The k-points can move a metal's low modes far: in our tests a denser mesh raised one by half in one metal, and made a large imaginary one real in another."], "caution": "Some of these results are doubtful; see the notes after them.", "structure": {"cell": {"a": 3.566}, "sites": [["Y", "1a", 0, 0, 0], ["Zn", "1b", 0.5, 0.5, 0.5]], "relaxed_in": "r²SCAN", "starting_structure": "a measured one from the Crystallography Open Database"}, "values": {"highest_mode_slope_cm-1_per_GPa": 4.3, "highest_mode_gruneisen_parameter": 1.9, "least_gruneisen_parameter_of_modes_from_50_cm-1": 1.9, "modes": [{"frequency_cm-1": 148, "symmetry": "T1u", "allowed_in": "infrared", "gruneisen_parameter": 1.9, "slope_cm-1_per_GPa": 4.3, "kinetic_energy_and_motion": "Zn 58%, Y 42%"}], "bulk_modulus_GPa": 65}, "measured": ["Measured: bulk modulus 62 GPa.", "Measured: bulk modulus 64.2 GPa (single crystal, from single-crystal elastic constants)."], "ground_state": {"method": "r²SCAN", "program": "dft", "energy_above_hull_meV_per_atom": 0, "magnetic_order": "none"}, "notes_on_the_results": {"notes": ["If it's really a metal, free electrons largely hide the infrared lines.", "A separate calculation of its harmonic spectrum, by frozen waves, found no imaginary mode at its own wavevectors."]}, "run_times": {"this_property": ["r²SCAN relaxation in a fixed cell, 3 runs (2 atoms, 4,394 k-points, 1 step): 6 to 7 s each on 4 vCPUs (AMD EPYC), summing to 19 s.", "r²SCAN DFPT Γ-point phonons with their ground state, 3 runs (2 atoms, 4,394 k-points): 19 to 26 s each on 16 vCPUs (AMD EPYC), summing to 69 s.", "Together these used 20 vCPU-minutes."]}}